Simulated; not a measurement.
{"property": "migration barrier, by several methods", "host": "Si3N4", "host_structure": "β-phase", "defect": "interstitial Be", "charge": 2, "unpaired_electrons": 0, "definition": "The highest point of the lowest path that was found on which the guest can travel without end in at least one direction, counted from the defect's lowest form (a form is a relaxed local minimum), at a fixed charge and spin. As for diffusion in equilibrium, the path needn't pass through that form, though a guest that starts there has to get out of it first. The guest may take a host atom's site while that atom stays beside it (within 3.3 Å for the lowest form, unless the path has a lower one, and about 4.3 Å on the way, or 0.3 Å more in the larger cell). It leaves out the energy to form the defect, and any trapping at others. That path is r²SCAN's, for travel along [0 0 1]. Only this charge was tried. It needn't be the stable one at a given Fermi level.", "in_every_method": "The structures are r²SCAN's, in fixed supercells on the host's r²SCAN lattice, and the other methods' values are at those. A method shares the doubts of those that it builds on. There is no zero-point, thermal or spin–orbit term, and the two functionals have no added dispersion term. The values are for supercells with no spin polarisation, and a state with opposite moments on two parts of the defect can be lower. A charged cell has a uniform background, and no correction, which would nearly cancel in a barrier.", "check_against_measurements": "Only the two functionals were set against measurements of anything like this defect. The search can miss a lower form or path, which no later method would mend, and a measured barrier can include trapping or be along a harder direction.", "methods": [{"method": "r²SCAN", "program": "dft", "how": "Plane-wave PAW DFT, on the host's r²SCAN lattice, with the supercell fixed and all atoms free. Forms were relaxed from many starts and joined by climbing-image elastic bands, in r²SCAN at 420 eV, in 126 sites with one mean-value k-point. The search then went on from its low forms and hops in 280 sites with the Γ point. In all it took 94 relaxations and 64 bands in r²SCAN. r²SCAN's barrier is from single points on the deciding structures, at 520 eV with one mean-value k-point. Those runs were made earlier, and aren't among the times below.", "known_error": "It missed 10 loosely measured barriers of interstitials, most in nitrides, by 0.43 eV on average (at worst 1.15 too low).", "barrier_eV": 0.32}, {"method": "HSE06", "program": "dft", "how": "r²SCAN's value, plus the change from r²SCAN to HSE06 in self-consistent single points, in 126 sites at 520 eV with one mean-value k-point.", "known_error": "With its own structures it did about as well as r²SCAN on those.", "barrier_eV": 0.42}, {"method": "RPA+ on r²SCAN's orbitals", "program": "dft", "how": "r²SCAN's value, plus the change from r²SCAN to exact exchange with random-phase correlation and a local short-range correction, evaluated once on r²SCAN's orbitals. That is for the whole cell of 126 sites at 500 eV, without the cores' correlation, at the one k-point (½, ½, 0).", "known_error": "It wasn't checked on this sort of defect, and was no nearer than r²SCAN to other guests' measured barriers. Another k-point moved its change by up to 0.24 eV in a test with a small gap, and by 0.03 or less in four others.", "barrier_eV": 0.11, "each_run_with_its_scf": ["37.2 minutes on 32 vCPUs, with 24 GiB", "20.5 minutes on 32 vCPUs, with 24 GiB"]}, {"method": "RPA+ on HSE06's orbitals", "program": "dft", "how": "HSE06's value, plus the change from HSE06 to exact exchange with random-phase correlation and a local short-range correction, evaluated once on HSE06's orbitals. That is for the whole cell of 126 sites at 500 eV, without the cores' correlation, at the one k-point (½, ½, 0).", "known_error": "It wasn't checked on this sort of defect, and was no nearer than r²SCAN to other guests' measured barriers. Other k-points moved its change by up to 0.05 eV in five hops in Si and Ge.", "barrier_eV": 0.12, "each_run_with_its_scf": ["28.7 minutes on 32 vCPUs, with 31 GiB", "28.1 minutes on 32 vCPUs, with 32 GiB"]}, {"method": "CCSD(T) embedded in RPA+", "program": "dft", "how": "The value in RPA+ on HSE06's orbitals, plus the change when coupled cluster with singles, doubles and perturbative triples replaces it for 40 electrons on and around 1 Be, 5 N and 4 Si, in the same cell and at the same k-point. It keeps about 8 to 11 virtual natural orbitals for each occupied one, with an MP2 correction for more. The rest of the crystal stays in RPA+.", "known_error": "It wasn't checked on this sort of defect, and was no nearer than r²SCAN to other guests' measured barriers. A larger region or more virtual orbitals moved it by up to 0.03 eV in five simple closed-shell hops.", "barrier_eV": 0.15, "each_run_with_its_scf_and_rpa": ["53.7 minutes on 32 vCPUs, with 34 GiB", "54.1 minutes on 32 vCPUs, with 34 GiB"]}], "warnings_in_those_runs": {"correlation_precision": "With these settings, the correlated method runs partly below double precision."}, "structures": {"about": "r²SCAN's places in the smaller cell, in Å, of the atoms near the change, at the minimum and then at the saddle, where like atoms are paired by nearness. The saddle needn't lie beside the minimum, so the arrows needn't show a single hop, and an atom's periodic image may be nearer to the guest than the place that is shown. A star marks CCSD(T)'s region.", "unit_cell_ang": [[7.605, 0.0, 0.0], [-3.803, 6.587, 0.0], [0.0, 0.0, 2.906]], "supercell_ang": [[0.0, 0.0, 8.717], [0.0, 13.173, 0.0], [-11.408, -6.587, 0.0]], "atoms": ["Be* 0.00 0.00 0.00 → 3.18 -0.98 -0.72", "N* -0.04 0.77 1.40 → -0.05 0.82 1.42", "N* -0.04 0.77 -1.40 → -0.10 0.87 -1.45", "N* 1.28 -1.08 0.00 → 1.58 -1.15 -0.04", "N* 2.79 0.82 -1.46 → 2.81 0.59 -1.42", "Si* 1.48 -0.22 1.56 → 1.34 -0.18 1.47", "Si* 1.48 -0.22 -1.56 → 1.18 -0.19 -1.52", "Si* -1.76 0.13 1.51 → -1.65 0.15 1.45", "Si* -1.76 0.13 -1.51 → -1.69 0.16 -1.46", "N* 2.38 -3.29 -1.44 → 2.48 -3.16 -1.44", "N 5.15 0.61 0.00 → 5.04 0.48 -0.01", "Si 3.59 1.34 0.00 → 3.54 1.38 0.04", "N -2.48 0.60 0.00 → -2.50 0.59 0.00", "N -1.47 -1.57 1.44 → -1.42 -1.57 1.45", "N -1.47 -1.57 -1.44 → -1.41 -1.56 -1.45", "Si 1.52 -2.91 0.00 → 1.54 -2.95 0.02", "N 2.79 0.82 1.46 → 2.74 0.84 1.47", "N 1.39 -1.18 -2.94 → 1.32 -1.15 -2.93", "Si -1.48 -2.55 0.00 → -1.44 -2.51 0.00", "Si 0.16 2.57 -1.45 → 0.14 2.60 -1.45", "Si 0.16 2.57 1.45 → 0.16 2.55 1.45", "N 4.78 -3.54 0.00 → 4.76 -3.50 0.01", "N 6.14 -1.56 -1.45 → 6.11 -1.57 -1.45", "Si 5.98 0.16 -1.46 → 5.99 0.15 -1.47", "N 0.98 3.01 0.00 → 0.99 3.02 -0.01", "Si 3.59 1.34 -2.93 → 3.57 1.29 -2.92", "Si 3.97 -4.03 -1.45 → 4.01 -4.05 -1.46"]}, "run_times": ["r²SCAN single point, in the DFT code, 2 runs (127 atoms): 7 to 9 s each on 16 vCPUs (AMD EPYC).", "HSE06 single point, in the DFT code, 2 runs (127 atoms): 56 to 65 s each on 16 vCPUs (AMD EPYC).", "RPA+ single point on r²SCAN's orbitals, in the DFT code, 2 runs (127 atoms): 1,230 to 2,232 s each on 32 vCPUs (AMD EPYC, Intel Xeon).", "RPA+ single point on HSE06's orbitals, in the DFT code, 2 runs (127 atoms): 1,689 to 1,723 s each on 32 vCPUs (AMD EPYC).", "CCSD(T) within RPA+ single point on HSE06's orbitals, in the DFT code, 2 runs (127 atoms): 3,225 to 3,248 s each on 32 vCPUs (AMD EPYC)."]}